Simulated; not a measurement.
{"material": "amorphous Sn₄₈Ge₂₀In₁₆Zn₁₆ oxide", "nominal_atomic_percent": {"Ge": 7.25, "In": 5.8, "O": 63.77, "Sn": 17.39, "Zn": 5.8}, "how_its_cells_were_made": "The learned potential PET-MAD-S 1.6 cooled 6 melts of about 101 atoms (starting temperature 3200 to 3800 K) at 71 to 84 K/ps, with its pressure corrected to DFT's, to 45% of their starting temperature, and then to 300 K in a few ps. VASP, in r²SCAN+rVV10 without spin, then relaxed each glass's atoms and volume at 0 K. Springs kept the hot anions from pairing. So fast a quench leaves more disorder than a real glass has, and the composition may really crystallise or unmix.", "cell": "Number 4 of 6. One cell's values scatter about the glass's.", "atoms_in_the_cell": {"Ge": 7, "In": 6, "O": 65, "Sn": 18, "Zn": 6}, "structure": {"method": "A learned potential's quench, last relaxed in r²SCAN+rVV10 by our DFT code.", "cubic_cell_side_angstrom": 10.874, "positions_angstrom": {"Ge": [[4.94, 9.74, 6.78], [0.28, 7.92, 4.08], [9.87, 10.68, 2.44], [10.65, 4.59, 9.21], [1.06, 1.0, 10.09], [1.58, 2.13, 4.95], [7.41, 10.09, 0.22]], "In": [[3.03, 3.31, 2.13], [5.54, 2.62, 0.41], [9.85, 10.41, 5.51], [9.5, 2.5, 6.66], [2.42, 5.73, 0.23], [5.2, 4.91, 9.31]], "O": [[1.0, 7.27, 7.7], [2.96, 10.05, 2.33], [1.75, 7.6, 3.03], [1.73, 8.67, 5.23], [1.34, 1.93, 0.65], [2.98, 0.99, 4.83], [5.61, 10.69, 3.44], [4.0, 4.11, 3.98], [1.29, 2.57, 3.28], [0.16, 9.79, 1.25], [4.02, 1.13, 0.1], [4.06, 9.42, 10.74], [9.43, 4.33, 2.29], [9.34, 3.4, 4.78], [0.19, 10.0, 3.71], [3.45, 7.28, 1.24], [0.01, 9.92, 7.39], [6.78, 6.0, 8.29], [10.31, 0.99, 9.5], [5.44, 2.82, 9.14], [7.28, 8.19, 4.95], [6.35, 6.07, 10.84], [1.46, 4.97, 9.39], [9.95, 7.38, 2.82], [8.64, 0.43, 6.98], [1.79, 10.25, 10.15], [8.72, 0.18, 3.82], [8.57, 9.6, 1.49], [6.63, 2.76, 4.14], [8.62, 5.88, 5.97], [8.48, 8.05, 7.63], [4.92, 2.6, 6.25], [7.96, 0.19, 9.73], [2.23, 1.51, 8.82], [5.82, 5.31, 5.73], [5.42, 0.05, 8.42], [3.92, 6.65, 9.56], [10.07, 3.66, 10.57], [3.6, 4.53, 7.95], [0.96, 7.43, 0.22], [4.35, 9.03, 5.08], [2.12, 3.4, 6.03], [9.62, 5.9, 8.64], [5.63, 8.26, 7.35], [5.82, 0.26, 6.02], [9.96, 8.35, 5.36], [0.18, 6.16, 4.9], [6.77, 8.64, 10.22], [7.91, 2.73, 7.98], [4.93, 6.85, 3.6], [3.09, 6.22, 6.0], [0.21, 1.36, 5.69], [8.85, 6.44, 0.35], [10.87, 3.5, 7.86], [4.44, 1.83, 2.5], [3.32, 9.87, 7.57], [9.67, 1.53, 1.91], [1.42, 4.59, 1.66], [9.42, 8.65, 9.93], [7.6, 5.78, 3.21], [5.79, 8.83, 1.72], [3.88, 4.11, 0.3], [6.46, 0.52, 0.89], [7.51, 3.31, 0.09], [5.98, 4.22, 1.9]], "Sn": [[0.02, 3.14, 1.56], [10.02, 8.02, 0.91], [2.12, 8.89, 0.95], [3.92, 4.38, 6.0], [10.13, 6.97, 6.84], [9.38, 5.33, 4.12], [9.38, 10.21, 8.57], [5.07, 7.67, 0.12], [7.73, 4.96, 1.21], [3.18, 7.4, 4.46], [6.21, 1.74, 7.63], [5.92, 8.69, 3.71], [3.64, 0.03, 9.34], [5.91, 4.79, 3.77], [8.03, 7.11, 9.44], [4.67, 10.79, 1.61], [6.9, 6.96, 6.48], [5.07, 1.49, 4.47]], "Zn": [[8.39, 2.1, 3.6], [2.6, 6.29, 8.05], [2.18, 10.26, 4.1], [8.65, 2.23, 9.85], [2.04, 3.27, 8.07], [1.65, 9.02, 7.19]]}}, "density": {"method": "The volume that VASP's r²SCAN+rVV10 gave after the learned potential's quench.", "known_error": "It was 4% from the measured density (root mean square) in 45 oxide glasses and dense films.", "g_per_cm3": 6.16}, "thermal_conductivity": {"method": "Calculated by the harmonic theory of Allen and Feldman, in r²SCAN+rVV10 without spin, by our plane-wave PAW DFT code. That relaxed the cell's atoms again at its volume, to 0.003 eV/Å, and found its force constants by perturbation theory, at 500 eV and Γ. They were interpolated to 4×4×4 wavevectors, with the long-ranged forces of the Born charges. A mode's diffusivity sums its couplings to the others by the heat flux, and we gave that sum's delta function a Gaussian's standard deviation of 1.1 meV, which is four spacings of the lower half of the modes. The modes have Bose–Einstein statistics, and the structure is frozen at every temperature. Anharmonicity, the long free paths of sound waves, any electrons' heat and a film's interfaces are left out.", "known_error": "It usually reads low, and it failed its check on films. For about 55 bulk oxide glasses at room temperature, it gave a median 0.8 of the measured value, and 0.65 to 1.1 for eight in ten. About a quarter of those were measured as diffusivities, which we multiplied by our own heat capacities. For 19 oxide and nitride films the median was 0.8 too, but that range was 0.5 to 1.6, and it predicted the changes between one laboratory's films no better than assuming none. In–Zn and In–Ga–Zn oxides read 0.45 to 0.75, and no oxide of Hf or Zr could be checked. Other temperatures are nearly unchecked, and the cold values can be much lower still, as Si₃N₄'s was at 100 K.", "at_300_k_w_per_m_k": 0.765, "along_x_y_and_z_at_300_k_w_per_m_k": [0.757, 0.725, 0.814], "by_temperature_w_per_m_k": {"100 K": 0.415, "150 K": 0.554, "200 K": 0.651, "250 K": 0.718, "300 K": 0.765, "400 K": 0.823, "500 K": 0.855, "600 K": 0.874}}, "dielectric_response": {"method": "Perturbation theory in r²SCAN+rVV10 by our DFT code, on a shifted 2×2×2 mesh, with the ions' part from the harmonic modes at Γ. One soft mode can dominate that part in a cell.", "known_error": "These weren't themselves checked against measurements. In 356 oxide cells both constants were a median 2% above those of a method in VASP, whose static constant erred by about 25% against measured oxides. That one was 1.6 to 1.8 times too high for five of nine films with much La or Zr, and only 0.4 to 0.6 of the four highest measured constants, those of Nb₂O₅, SrTa₂O₆, LaLuO₃ and a bismuth borate.", "electronic_dielectric_constant": 4.06, "static_dielectric_constant": 12.7, "mean_born_charges_e": {"Ge": 3.57, "In": 3.34, "O": -2.03, "Sn": 4.07, "Zn": 2.24}}, "run_times": ["r²SCAN+rVV10 relaxation, perturbation theory with a field and Allen–Feldman sums in our DFT code (102 atoms): 634 s on 16 vCPUs (AMD EPYC)."]}